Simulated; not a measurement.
{"formula": "Ru2MnGa", "space_group": "Fm-3m", "property": "relaxed structure and ground state", "method": {"name": "BEEF-vdW", "program": "VASP 6.6.1", "in_general": "The crystal is relaxed with density functional theory in VASP, a plane-wave PAW code, using BEEF-vdW, a nonlocal van der Waals functional that was trained on molecules, solids and surfaces, with spin. DFT starts from a learned potential's guess (PET-MAD or PET-OMat) where that lies near the starting structure, and from the starting structure too where the guess goes far. A few collinear magnetic orders are tried wherever a moment survives, and the relaxation keeps the starting symmetry unless such an order lowers it. All this is at 0 K, for perfectly ordered crystals, without zero-point energy, spin–orbit coupling or a Hubbard U. VASP gives the energies, forces and stresses, and our own optimiser moves the atoms and the cell, with the stress corrected for the finite cutoff."}, "values": {"volume_Å3_per_atom": 13.6, "density_g_per_cm3": 9.98, "formation_energy_eV_per_atom": -0.273, "band_gap_eV": 0.0, "magnetic_order": "antiferromagnetic", "net_spin_moment_μB_per_formula_unit": 0.0, "largest_atomic_spin_moment_μB": 2.72}, "structure": {"cell": {"a": 6.014}, "sites": [["Ru", "8c", 0.25, 0.25, 0.25], ["Mn", "4a", 0, 0, 0], ["Ga", "4b", 0.5, 0.5, 0.5]], "relaxed_in": "BEEF-vdW", "starting_structure": "a calculated one from the Materials Cloud three-dimensional crystals database, as copied in the data set Massive Atomic Diversity", "before_relaxation": {"space_group": "Fm-3m", "cell": {"a": 5.913}, "sites": [["Ru", "8c", 0.25, 0.25, 0.25], ["Mn", "4a", 0, 0, 0], ["Ga", "4b", 0.5, 0.5, 0.5]]}}, "notes_on_the_results": {"notes": ["Relaxed Ru₂MnGa: space group Fm-3m, 4 atoms in the primitive cell, 13.60 Å³ per atom, 9.98 g/cm³", "Neighbours: Ru has 4 Mn at 2.60 Å, 4 Ga at 2.60 Å and 6 Ru at 3.01 Å. Mn has 8 Ru at 2.60 Å and 6 Ga at 3.01 Å. Ga has 8 Ru at 2.60 Å and 6 Mn at 3.01 Å.", "Formation energy: −0.273 eV per atom, from hcp Ru (space group P6_3/mmc), α-Mn (space group I-43m, taken as ferrimagnetic, unlike the real metal) and α-Ga (space group Cmce).", "Magnetism: antiferromagnetic, with no net moment. Spins are opposed in half of the Mn–Mn pairs at 4.25 Å and in all at 6.01 Å. The spins form alternating (111) layers, 3.5 Å apart. The moments within atomic spheres, whose radii are about 0.4 of each atom's shortest bond and so grow with it, are Ru ±0.04, Mn ±2.72 μB.", "This is the lowest state found from eight collinear starts. On the structure relaxed from parallel spins, rougher runs with fewer k-points give the states these energies in meV per Mn, by the share of Mn–Mn pairs that are opposed: this order (half at 4.25 Å and all at 6.02 Å), −37; 2/3 at 4.25 Å and 1/3 at 6.02 Å, −22; 2/3 at 4.25 Å and none at 6.02 Å, −17.7; parallel, 0. With each relaxed and with the full k-points, this state lies 38 meV per Mn below parallel spins. The list leaves out the state without moments, which lies at +1060.", "Band gap (BEEF-vdW): none, so it is a metal. The density of states at the Fermi level, averaged over about 0.1 eV, is 0.42 per eV per atom."]}, "run_times": {"this_calculation": ["VASP, BEEF-vdW single point, 13 runs: from 14 s (4 atoms, 432 k-points, light settings) to 5.5 min (8 atoms, 500 k-points, spin-polarised) on 16 vCPUs, summing to 20 min.", "VASP, BEEF-vdW single point (16 atoms, 128 k-points, spin-polarised, light settings): 4.7 min on 32 vCPUs (AMD EPYC).", "The learned potential PET-OMat, finite-difference Hessian to precondition DFT's relaxation, 3 runs: from 8 s (8 atoms) to 15 s (4 atoms) on 4 vCPUs (AMD EPYC), summing to 34 s.", "VASP, BEEF-vdW relaxation, 3 runs (spin-polarised, 3 steps): from 75 s (4 atoms, 7×7×7 k-mesh) to 17 min (8 atoms, 500 k-points) on 16 vCPUs, summing to 21 min.", "VASP, BEEF-vdW single point with band energies (8 atoms, 500 k-points, bands at 150 k-points, spin-polarised): 8.0 min on 16 vCPUs (AMD EPYC).", "Together these used 15 vCPU-hours."]}}